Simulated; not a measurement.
{"formula": "CsPbBiI6", "space_group": "P312", "property": "spin–orbit splittings at the band edges", "method": {"name": "r²SCAN with spin–orbit coupling", "program": "dft", "known_error": "In our tests on 11 semiconductors with no atom heavier than tellurium, r²SCAN's split-off energies were typically 5% under the measured ones (in Carrier and Wei, arXiv:cond-mat/0403409), while its gaps are usually too narrow, and its spin splittings have had only one test against measurement (Sakano et al., arXiv:1205.3005)."}, "notes": ["The bands, and so the gap, were made self-consistent with spin–orbit coupling, with no atom moved.", "Coordinates of k are in the reciprocal axes of the conventional cell.", "The remaining notes are on the crystal's structure and ground state.", "Without spin–orbit coupling, the gap in r²SCAN+rVV10 of a compound of Pb, Bi or Po can be far wider than the real one, as it is in PbTe and Bi₂Te₃.", "With spin–orbit coupling a gap in r²SCAN+rVV10 is usually too narrow, so it needn't be nearer the real one than the gap without."], "values": {"r²SCAN_gap_without_the_coupling_eV": 2.86, "r²SCAN_gap_with_the_coupling_eV": 1.81, "valence_top_at": "near k = (0.33, 0.33, 0.42)", "conduction_bottom_at": "near k = (0, 0, 0.42)", "valence_spin_splitting_meV": 100, "conduction_spin_splitting_meV": 53, "conduction_spin_splitting_coefficient_α_eV_Å": 0.42}, "structure": {"cell": {"a": 8.166, "c": 7.883}, "sites": [["Cs", "1a", 0, 0, 0], ["Pb", "1d", "1/3", "2/3", 0.5], ["Bi", "1f", "2/3", "1/3", 0.5], ["I", "6l", 0.3893, 0.0122, 0.7373]], "relaxed_in": "r²SCAN+rVV10", "starting_structure": "a calculated one from the Alexandria database"}, "ground_state": {"method": "r²SCAN+rVV10", "program": "dft", "energy_above_hull_meV_per_atom": 57, "magnetic_order": "none"}, "notes_on_the_results": {"notes": ["Without the coupling, neither edge is a threefold level that lies clear of the other bands, so no split-off energy is given.", "Spins at the valence edge: the band's two branches lie 103 meV apart, with their spins along [0 0 1]. The edge is a valley away from the k-points at which time reversal makes them meet, so it has no linear coefficient. Of such points the band comes nearest to the edge at L, 101 meV lower, near which its branches part by 2αk, with α of 0.56 eV Å along [0 2 1], 0.42 along [2 1 0], and 0.13 at right angles to both.", "Spins at the conduction edge: the band's two branches lie 53 meV apart. The edge lies 0.066 Å⁻¹ from A, where time reversal makes them meet, and 12 meV lower than the band there. Near A they part by 2αk, with a linear coefficient α of 0.42 eV Å along [0 0 1] and 0.22 across it. The spins point towards the point or away from it, in a radial pattern. Their component along any one axis makes up at most 46% of their squared length, with each direction of k weighted by its splitting squared. Rashba's pattern makes up 0% of the spins' squared length, with the same weights."]}, "run_times": {"this_property": ["r²SCAN single point, 2 runs (9 atoms): 12 s (3×3×3 k-mesh) and 22 s (96 k-points) on 4 vCPUs (Intel Xeon).", "r²SCAN single point with band energies, 2 runs (9 atoms, 3×3×3 k-mesh): 35 s (bands at 40 k-points) and 43 s (bands at 39 k-points) on 4 vCPUs (Intel Xeon).", "r²SCAN single point with band energies (9 atoms, 3×3×3 k-mesh, bands at 75 k-points): 11 s on 16 vCPUs (AMD EPYC).", "r²SCAN+SOC single point with band energies (9 atoms, 3×3×3 k-mesh, with a search for the band edges over many further k-points): 85 s on 16 vCPUs (Intel Xeon).", "Together these used 33 vCPU-minutes."]}}